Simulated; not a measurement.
{"formula": "CaWO4", "space_group": "I4_1/a", "property": "sound speeds, the Debye temperature, and rough estimates of the thermal conductivity", "method": {"name": "Christoffel's equation for sound, starting from the crystal as relaxed in BEEF-vdW", "program": "VASP 6.6.1", "run_in": "BEEF-vdW", "by_quantity": ["Debye temperature, longitudinal speed of sound, transverse speed of sound: BEEF-vdW, from the elastic constants"], "in_general": "The elastic constants, from strained cells in the ground state's own method, give the speeds and the Debye temperature. Cahill's model gives the conductivity of a glass, and Slack's formula a rough one for the crystal, with no scattering calculated and the anharmonicity guessed from Poisson's ratio. In our test on 51 measured crystals, with r²SCAN's elastic constants, Slack's was typically off by a factor of 2.6, either way. The ground state's own program gives the stresses. Our own scripts fit the elastic constants to them, and apply the published formulas."}, "structure": {"origin_choice": 2, "cell": {"a": 5.331, "c": 11.627}, "sites": [["Ca", "4a", 0, 0.25, 0.125], ["W", "4b", 0, 0.25, 0.625], ["O", "16f", 0.1467, 0.0074, 0.7093]], "relaxed_in": "BEEF-vdW", "starting_structure": "a measured one from the Crystallography Open Database"}, "values": {"longitudinal_sound_speed_of_a_polycrystal_in_km/s": 4.39, "shear_sound_speed_of_a_polycrystal_in_km/s": 2.39, "Debye_mean_of_the_sound_speeds_in_km/s": 2.65, "highest_sound_speed_in_any_direction_in_km/s": 4.78, "lowest_sound_speed_in_any_direction_in_km/s": 2.19, "acoustic_impedance_of_a_polycrystal_in_MRayl": 25.4, "Debye_temperature_from_the_elastic_constants_in_K": 329, "least_lattice_thermal_conductivity_at_300_K_by_Cahill's_model_in_W/(m_K)": 0.82, "lattice_thermal_conductivity_at_300_K_by_Slack's_formula_in_W/(m_K)": 2.8}, "notes_on_the_results": {"notes": ["Sound, from the elastic constants by VASP's BEEF-vdW: in a polycrystal 4.39 km/s lengthwise and 2.39 in shear, from a bulk modulus of 67.5 GPa, a shear modulus of 33.0 GPa and a density of 5.79 g/cm³. Its acoustic impedance is 25.4 MRayl.", "The three waves' speeds in km/s are 4.66, 2.43 and 2.22 along a; 4.28, 2.22 and 2.22 along c. Over all directions they range from 2.19 to 4.78.", "Debye temperature: 329 K, from a mean speed of 2.65 km/s, which is over the single crystal's directions and weights the slowest waves most.", "Cahill's model gives 0.82 W/(m K) at 300 K for the conductivity that its lattice would have as a glass, which is roughly the least that it could have.", "Slack's formula gives 2.8 W/(m K) at 300 K, for 12 atoms in the primitive cell and a Grüneisen parameter of 1.71, which is only guessed from Poisson's ratio, 0.29. No scattering of phonons was calculated."]}, "run_times": {"this_calculation": ["The learned potential PET-OMat, finite-difference Hessian to precondition DFT's relaxation, 5 runs (12 atoms): 9 to 14 s each on 4 vCPUs (AMD EPYC), summing to 56 s.", "VASP, BEEF-vdW relaxation in a fixed cell for the elastic constants, 5 runs (12 atoms, 128 k-points): from 2.3 min (3 steps) to 20 min (5 steps) on 16 vCPUs, summing to 52 min.", "Together these used 14 vCPU-hours."]}}